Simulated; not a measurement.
{"title": "Selective deposition: binding and first reactions of MoCl₅ [molybdenum pentachloride] on Ru(0001), with a quarter layer of O in hcp hollows (2×2)", "notation": "A star marks what is bound to the surface.", "series": [{"series": "Selective deposition: MoCl₅ [molybdenum pentachloride] on each surface", "what_changes": "the surface"}, {"series": "Selective deposition: each precursor on Ru(0001), with a quarter layer of O in hcp hollows (2×2)", "what_changes": "the precursor"}], "method": {"slab": "The slab was cut from the bulk crystal, with 4 atomic layers. The lowest 2 are held at the bulk's places. For this record DFT relaxed all but the 32 held atoms of the slab's 68 (Ru₆₄O₄), in a periodic cell of 10.79 by 10.79 Å at 120° (1.01 nm²) that is 27.5 Å high.", "dft": "Plane-wave PAW DFT, with a cutoff of 540 eV (around which the plane waves fade out), a 3×3 mesh of k-points shifted from Γ by 0.5 and 0.5 of a step, Gaussian smearing of 0.2 eV and a dipole correction. Each gas is one molecule in a box, at the same cutoff. Structures were converged on r²SCAN+rVV10's own forces, to 0.03 eV/Å unless a doubt says otherwise, by our optimiser, in which a learned potential only chooses the next point. Each energy is then a single point with a search for lower electronic states, magnetic ones included. The values in optB88-vdW, rev-vdW-DF2 and RPBE are such single points on r²SCAN+rVV10's structures, and not those methods' own minima or saddles. RPBE has no dispersion term, so can put a state that dispersion binds, as it does a large adsorbed molecule, far too high.", "search_for_poses": "Poses of the whole molecule were proposed by the learned potential PET-MAD-S 1.6.0 and another learned potential, from 208 starts and by brief heating. DFT relaxed 6 of the lowest. The bound state is the lowest that stayed whole, of those and of the reactions' own starts, and a lower one may exist.", "search_for_reactions": "The sorts of reaction were chosen by rule, from the molecule's groups and the face's sites. Each was searched with the potential PET-MAD (PET-MAD-S 1.6, learned from r²SCAN without spin), with D3(BJ) added, from many docked starts at a few sites of each kind and from the lowest poses, by climbing from half-made bonds and by driving them. DFT followed the likeliest paths of the likeliest sorts, going by their tops and by how firmly their products are held. A product is its own path's, where one was joined, and a lower one may lie at another site. A saddle has a negative curvature in DFT, and was followed down on both sides. No barrier was searched for between the gas, the bound state and a path's own start. A lower path, or another reaction altogether, may exist.", "warnings": "The optimiser's points go through the program's interface for dynamics, which can warn of a trajectory's energy whenever the search jumps to an unrelated structure. A real change of electronic state at a given structure shows against its single point, and is then listed as a doubt.", "states": "All of these are r²SCAN+rVV10's, unless a key names another method. An atom's number is its place in the cell, and a bonded neighbour is any atom within about 1.3 times the sum of the covalent radii, which at a saddle can be a mere contact. An imaginary wavenumber is from DFT's curvature along a direction that the optimiser's model gave, so its size is a lower limit. Atoms' moments are Hirshfeld's. Where a molecule has no bound empty level, its LUMO is a state of its box. A d band's centre is taken from 10 eV below the Fermi level to 5 eV above. The dipole is the whole cell's, and is positive where its positive end is on top. Lists of vibrations hold the other atoms still, and so can give a smaller imaginary one. Positions are those of the molecule and the atoms that hold it, with the vacuum along +z."}, "known_errors": ["This method's transition states missed our check against measurements: r²SCAN+rVV10 put 18 of 19, mostly of small molecules on silicon and metals, lower against the gas than experiments do, and was off by 0.38 eV on average (76% of their mean size, or 3.7 decades in a rate at 250 °C), and rev-vdW-DF2 by 0.30 eV (59%). A second check judged r²SCAN+rVV10's mean errors by pass marks that we fixed beforehand. Its measurements are mostly of small molecules, and its desorptions mostly of weakly bound ones, near 200 K. The 55 free-energy barriers to desorption from metals were 22% off, mostly too high, which passes, but is no better than guessing one value for all (rev-vdW-DF2 was 30% off, mostly too low, and misses). Without Au and Ag r²SCAN+rVV10's error is 32%, which would miss. The 31 on bare oxides and graphite were 18% off, which passes (rev-vdW-DF2 was 29% off, and misses). The 20 prefactors of desorption were 1.5 decades off, mostly too high, which only just passes, but is no better than guessing one value for all. The 16 free-energy barriers to a first reaction on metals were 26% off, mostly too low, which misses (rev-vdW-DF2 was 26% off, mostly too low, and misses). The 14 free-energy barriers to a layer's decomposition on metals were 51% off, mostly too high, which misses, and is no better than guessing one value for all (rev-vdW-DF2 was 50% off, and misses). The worst was four times too high, in a perfect layer that left its fragments no free site, and 3 more layers gave no value. The 10 chances that a precursor reacts at a collision were 4.2 decades off, too high in 8, which misses, and is no better than guessing one value for all (rev-vdW-DF2 was 4.0 decades off, too high in 8, and misses). About half of those references are our estimates from the dose that saturates a face, whereas the calculation is for its best site. The 12 chances that H₂ or CH₄ reacts at a collision with a metal were 1.6 decades off, too high in 12, which passes (rev-vdW-DF2 was 1.0 decades off, too high in 10, and passes). The 43 full layers' densities were 27% off, which misses. On metals the outcome was right for 42 of 43 molecules that react on heating, and 18 of 27 that leave whole, which misses. Another 5 of its slowest cases hadn't ended. No rate was checked for a precursor of Mo, Ru or Hf, on a native oxide, or for any precursor on a layer.", "In r²SCAN+rVV10, 39 bound states moved by 0.02 eV on average (1% of the binding), and by 0.2 eV at most. The tops of 34 fastest reactions moved by 0.11 eV (11% of the barrier): four were lower by 0.1 to 0.5 eV, and three were higher, the worst by 0.8 and 1.2 eV. Once a slower reaction's top fell by 0.5 eV, which made it the fastest. Both searches share their potentials and their rules for sites, so they can miss the same path.", "Outside the rates, energies are electronic ones, extrapolated to no smearing, with no zero-point, thermal or entropy terms and no spin–orbit coupling. They hold for this slab and coverage, and the slab's size wasn't varied for this case.", "The face is one ideal slab, without steps, defects or impurities other than any that its description names, and it carries one such molecule in each cell.", "These are calculated steps on ideal slabs, and no forecast of whether or where a film grows, even where the methods agree. A rule that we built on such steps called 22 of 50 published cases of selective deposition rightly (44%), where always saying “no selectivity” gets 25."], "binding": {"value": {"quantity": "adsorption energy, which is negative where it binds. With its sign turned it's the barrier to desorption, if none lies in the way of adsorption", "eV": {"r²SCAN+rVV10": -4.25, "optB88-vdW": -3.58, "rev-vdW-DF2": -3.58, "RPBE": -1.41}, "agreement": "The slab's 3 methods with dispersion agree on the sign, and span 0.67 eV, or 16% of r²SCAN+rVV10's value. RPBE, without dispersion, has the same sign as r²SCAN+rVV10."}, "relaxed_poses_above_the_lowest_in_r²SCAN+rVV10_eV": "0.00, 0.01, 0.01, 0.20 (it reacted), 0.20 (it reacted), 0.89. These are the relaxations' own energies, before any search for a lower magnetic state.", "held_by": "1 bond between its Mo and the face's O, 1 bond between its Mo and the face's Ru and 4 bonds between its Cl and the face's Ru", "shortest_distances_Å": {"its Mo to the face's O": 2.06, "its Mo to the face's Ru": 2.78, "its Cl to the face's Ru": 2.43}, "its_most_stretched_bond": "Mo–Cl, by 14%", "states": {"the surface alone": {"bonded_neighbours_Å": {"Ru49": "O65 2.00, 9 Ru at 2.54 to 2.86", "O65": "Ru61 2.00, Ru50 2.00, Ru49 2.00"}, "bader_charges_e": {"Ru49": 0.24, "O65": -0.93}, "work_function_eV": 5.29, "d_band_centres_from_the_fermi_level_eV": {"Ru49": -1.88}, "dipole_e_Å": -0.09}, "the free molecule": {"bonded_neighbours_Å": {"Mo69": "Cl74 2.22, Cl73 2.24, Cl70 2.24, Cl72 2.31, Cl71 2.31"}, "bader_charges_e": {"Mo69": 2.08}, "moments_muB": {"molecule": 1.0, "Mo69": 0.79}, "homo_lumo_gap_eV": {"r²SCAN+rVV10": 0.49}}, "the bound molecule": {"bonded_neighbours_Å": {"Ru49": "O65 2.01, 9 Ru at 2.56 to 2.83, Mo69 2.78", "O65": "Ru49 2.01, Ru61 2.04, Ru50 2.04, Mo69 2.06", "Mo69": "O65 2.06, Cl73 2.30, Cl71 2.31, Cl70 2.48, Cl74 2.48, Cl72 2.63, Ru49 2.78"}, "bader_charges_e": {"Ru49": 0.17, "O65": -1.02, "Mo69": 1.8, "sum over the atoms from the gas": -0.64}, "moments_muB": {"cell": 1.2, "Ru49": -0.17, "O65": 0.0, "Mo69": 1.54}, "work_function_eV": 6.38, "dipole_e_Å": -0.71}}, "vibrations": {"method": "r²SCAN+rVV10, harmonic, with imaginary wavenumbers written as negative", "moving_atoms": "Cl5MoO", "zero_point_energy_less_the_reactants_eV": 0.03, "wavenumbers_per_cm": [528, 476, 408, 376, 345, 272, 247, 238, 228, 222, 184, 176, 159, 146, 120, 119, 107, 104, 55, 54, 46]}, "positions_Å": "Ru49 1.38 0.76 12.31; Ru50 -0.01 3.23 12.34; Ru52 2.72 -1.50 12.38; Ru53 4.01 0.73 12.38; Ru54 2.67 3.11 12.33; Ru61 -1.45 0.73 12.34; Ru64 -0.01 -1.53 12.33; O65 -0.01 1.56 13.52; Mo69 1.15 0.90 15.08; Cl70 2.47 2.96 14.75; Cl71 -0.60 1.91 16.21; Cl72 3.36 -0.38 14.45; Cl73 2.07 0.35 17.12; Cl74 0.02 -1.29 14.75"}, "reactions": [{"sort": "scission of its Mo–Cl bond", "equation": "MoCl₅ → MoCl₄* + Cl*", "outcome": "DFT joined no sound path from the reactants to the product. A further search near the proposed top found a saddle. The product has a lower form, which a learned potential found and DFT relaxed, and the way to it wasn't calculated. The reaction energy is that form's.", "values": [{"quantity": "barrier, from the bound molecule to the highest saddle", "eV": {"r²SCAN+rVV10": 0.04, "optB88-vdW": 0.09, "rev-vdW-DF2": 0.09, "RPBE": 0.07}, "agreement": "The slab's 3 methods with dispersion span 0.05 eV, about a value near zero."}, {"quantity": "energy of the highest saddle, from the reactants apart", "eV": {"r²SCAN+rVV10": -4.21, "optB88-vdW": -3.49, "rev-vdW-DF2": -3.49, "RPBE": -1.34}, "agreement": "The slab's 3 methods with dispersion agree on the sign, and span 0.72 eV, or 17% of r²SCAN+rVV10's value. RPBE, without dispersion, has the same sign as r²SCAN+rVV10."}, {"quantity": "reaction energy with all the products on the surface, from the reactants apart", "eV": {"r²SCAN+rVV10": -4.85, "optB88-vdW": -3.94, "rev-vdW-DF2": -4.0, "RPBE": -1.59}, "agreement": "The slab's 3 methods with dispersion agree on the sign, and span 0.91 eV, or 19% of r²SCAN+rVV10's value. RPBE, without dispersion, has the same sign as r²SCAN+rVV10."}], "states": [{"state": "the saddle", "lengths_Å": {"Mo69–Cl72": 2.97, "Cl72–Ru52": 2.43}, "imaginary_wavenumber_per_cm": 78, "bonded_neighbours_Å": {"Ru52": "O66 2.03, Cl72 2.43, 9 Ru at 2.59 to 2.85", "Mo69": "O65 2.08, Cl73 2.29, Cl71 2.30, Cl70 2.47, Cl74 2.47, Cl72 2.97, Ru49 2.76", "Cl72": "Ru53 2.43, Ru52 2.43, Mo69 2.97"}, "bader_charges_e": {"Ru52": 0.36, "Mo69": 1.77, "Cl72": -0.43}, "moments_muB": {"cell": 1.27, "Ru52": 0.01, "Mo69": 1.59, "Cl72": 0.0}, "work_function_eV": 6.26, "dipole_e_Å": -0.64}, {"state": "the settled product", "bonded_neighbours_Å": {"Ru52": "O66 2.09, 9 Ru at 2.56 to 2.82", "O66": "Mo69 1.96, Ru52 2.09, Ru63 2.09, Ru51 2.09", "Mo69": "O66 1.96, Cl72 2.29, Cl74 2.39, Cl71 2.47, Cl73 2.47, Ru51 2.63", "Cl70": "Ru54 2.48, Ru53 2.49, Ru49 2.50"}, "bader_charges_e": {"Ru52": 0.21, "O66": -1.02, "Mo69": 1.76, "Cl70": -0.43}, "moments_muB": {"cell": 1.44, "Ru52": -0.01, "O66": 0.01, "Mo69": 1.6, "Cl70": 0.0}, "work_function_eV": 5.56, "dipole_e_Å": -0.26}], "vibrations_at_its_top": {"method": "r²SCAN+rVV10, harmonic, with imaginary wavenumbers written as negative", "moving_atoms": "Cl5MoO", "zero_point_energy_less_the_reactants_eV": 0.02, "wavenumbers_per_cm": [525, 475, 405, 384, 358, 267, 249, 241, 229, 224, 181, 172, 149, 118, 118, 106, 106, 58, 53, 46, -98]}, "positions_Å": {"the saddle": "Ru49 -4.00 10.10 12.32; Ru52 -2.68 7.84 12.38; Ru53 -1.39 10.08 12.38; Ru54 -2.72 12.45 12.33; Ru64 -5.40 7.81 12.33; O65 -5.40 10.90 13.52; Mo69 -4.20 10.21 15.07; Cl70 -2.87 12.27 14.75; Cl71 -5.92 11.20 16.23; Cl72 -1.69 8.76 14.39; Cl73 -3.18 9.62 17.03; Cl74 -5.32 8.03 14.75", "the settled product": "Ru49 -3.99 10.06 12.40; Ru50 0.00 3.19 12.38; Ru51 -1.34 5.45 12.28; Ru52 -2.71 7.85 12.31; Ru53 -1.40 10.08 12.39; Ru54 2.72 3.09 12.30; Ru55 1.31 5.41 12.39; Ru56 -0.02 7.78 12.32; Ru62 -2.70 3.14 12.31; O66 -2.72 6.24 13.64; Mo69 -1.43 5.51 14.91; Cl70 -2.68 10.99 14.32; Cl71 -0.18 7.63 14.75; Cl72 -2.55 6.15 16.80; Cl73 -2.64 3.36 14.75; Cl74 0.63 4.33 14.66"}}], "rates": {"about": "Rates are by transition-state theory, from each named method's energies on r²SCAN+rVV10's structures, with a value for each temperature. The spread is the range of the methods' logarithms. rev-vdW-DF2 and optB88-vdW are close kin, so their agreement shows little. Gases are ideal, with their translation, rigid rotation, symmetry number and spin. Calculated vibrations are r²SCAN+rVV10's harmonic ones, of the whole molecule and of the surface's light atoms that it engages. A small imaginary one counts as real, and any under 50 cm⁻¹ is raised to that. Every site is taken to cover 0.2 nm², to match the calculated one, to ignore its neighbours and to trap each molecule that strikes it while it's empty. Desorption follows from that by detailed balance. “At once” marks a constant over kT/h, about 10¹³ s⁻¹, where this theory fails and no spread is given. A reaction's rate is how fast an unreacted site is converted for good, if that were its only reaction. A product can fall back until its by-product leaves, or until a further step uses it up, which is assumed to take a second. Only the time that a site spends unreacted is counted, so a rate can exceed that step's. The rate includes the wait for a molecule, so it can't exceed the collisions, and methods that all reach that limit may still differ on the barrier. Tunnelling, other conformers and a weakly bound molecule's free gliding are left out, so the spread isn't the whole error. These are single steps on an ideal face, and not rates of growth.", "celsius": [150, 250, 350, 450], "gas_pressure_Pa": 10, "log10_collisions_with_a_site_per_second": [4.2, 4.1, 4.1, 4.1], "the_whole_molecule": {"vibrations": "calculated", "entropy_of_adsorption_J_per_mol_K_at_250_C_and_1_bar": -202, "desorption": {"log10_prefactor_per_second_at_250_C": 18.5, "arrhenius_activation_energy_eV_at_250_C": {"r²SCAN+rVV10": 4.14, "rev-vdW-DF2": 3.47, "optB88-vdW": 3.47}, "log10_rate_constant_per_second": {"r²SCAN+rVV10": [-30.9, -21.4, -15.0, -10.4], "rev-vdW-DF2": [-22.9, -14.9, -9.6, -5.8], "optB88-vdW": [-22.8, -14.9, -9.6, -5.7], "spread": [8.1, 6.5, 5.4, 4.7]}}, "log10_share_of_sites_taken_if_it_did_not_react": {"r²SCAN+rVV10": [0.0, 0.0, 0.0, 0.0], "rev-vdW-DF2": [0.0, 0.0, 0.0, 0.0], "optB88-vdW": [0.0, 0.0, 0.0, 0.0], "spread": [0.0, 0.0, 0.0, 0.0]}}, "reactions": [{"equation": "MoCl₅ → MoCl₄* + Cl*", "vibrations": "calculated", "over_its_transition_state_from_the_bound_molecule": {"log10_prefactor_per_second_at_250_C": 12.6, "arrhenius_activation_energy_eV_at_250_C": {"r²SCAN+rVV10": 0.04, "rev-vdW-DF2": 0.09, "optB88-vdW": 0.09}, "log10_rate_constant_per_second": {"r²SCAN+rVV10": [12.1, 12.2, 12.3, 12.4], "rev-vdW-DF2": [11.5, 11.7, 11.9, 12.0], "optB88-vdW": [11.6, 11.8, 12.0, 12.1], "spread": [0.6, 0.5, 0.4, 0.4]}}, "log10_reverse_rate_constant_per_second": {"r²SCAN+rVV10": [4.8, 6.3, 7.3, 8.0], "rev-vdW-DF2": [6.4, 7.5, 8.3, 8.9], "optB88-vdW": [7.1, 8.1, 8.8, 9.3], "spread": [2.3, 1.8, 1.5, 1.3]}, "log10_chance_that_a_colliding_molecule_reacts_before_it_leaves": {"r²SCAN+rVV10": [0.0, 0.0, 0.0, 0.0], "rev-vdW-DF2": [0.0, 0.0, 0.0, 0.0], "optB88-vdW": [0.0, 0.0, 0.0, 0.0], "spread": [0.0, 0.0, 0.0, 0.0]}, "log10_rate_per_site_per_second": {"r²SCAN+rVV10": [4.2, 4.1, 4.1, 3.9], "rev-vdW-DF2": [4.1, 3.9, 3.5, 3.1], "optB88-vdW": [4.0, 3.6, 3.1, 2.7], "spread": [0.2, 0.5, 1.0, 1.2]}}]}, "run_times": ["placing of the adsorbate's starts, by geometry alone: 2 s on 4 vCPUs (AMD EPYC).", "relaxations with a learned potential, and not DFT, 2 runs (74 atoms): 4 to 21 s each on one shared H100.", "anneals by molecular dynamics, and relaxations with a learned potential, and not DFT, 2 runs (74 atoms): 33 to 75 s each on one shared H100.", "search for poses with the learned potential PET-MAD-S 1.6.0 and D3 (74 atoms): 573 s on 16 vCPUs (Intel Xeon).", "r²SCAN+rVV10 relaxation, with the learned potential PET-MAD choosing the steps, 3 runs (68 atoms): 125 to 251 s each on 16 vCPUs (AMD EPYC, Intel Xeon).", "r²SCAN+rVV10 single point, with a search for lower electronic states, 3 runs (68 atoms): 965 to 1,712 s each on 16 vCPUs (AMD EPYC, Intel Xeon).", "r²SCAN+rVV10 relaxation of a molecule in the DFT code, with the learned potential PET-MAD choosing the steps (6 atoms): 104 s on 8 vCPUs (AMD EPYC).", "r²SCAN+rVV10 single point of a molecule in the DFT code, with a search for lower electronic states (6 atoms): 59 s on 8 vCPUs (AMD EPYC).", "r²SCAN+rVV10 relaxation, with the learned potential PET-MAD choosing the steps, 8 runs (74 atoms): 517 to 4,443 s each on 32 vCPUs (AMD EPYC, Intel Xeon).", "r²SCAN+rVV10 single point, with a search for lower electronic states, 4 runs (74 atoms): 355 to 1,552 s each on 32 vCPUs (AMD EPYC, Intel Xeon).", "search for the step's paths with the learned potential PET-MAD and D3(BJ) (74 atoms): 2,164 s on 16 vCPUs (AMD EPYC).", "r²SCAN+rVV10 search for saddles and their ends in the DFT code, with the learned potential PET-MAD choosing the steps (74 atoms): 54,065 s on 32 vCPUs (Intel Xeon).", "search for the lowest product with the learned potential PET-MAD and D3(BJ) (74 atoms): 296 s on 16 vCPUs (Intel Xeon).", "r²SCAN+rVV10 search near a path's top in the DFT code, with the learned potential PET-MAD choosing the steps (74 atoms): 2,134 s on 32 vCPUs (AMD EPYC).", "rev-vdW-DF2 single point, with a search for lower electronic states, 4 runs (74 atoms): 233 to 605 s each on 32 vCPUs (AMD EPYC, Intel Xeon).", "optB88-vdW single point, with a search for lower electronic states, 4 runs (74 atoms): 190 to 348 s each on 32 vCPUs (AMD EPYC, Intel Xeon).", "RPBE single point, with a search for lower electronic states, 4 runs (74 atoms): 147 to 232 s each on 32 vCPUs (AMD EPYC).", "rev-vdW-DF2 single point of a molecule in the DFT code, with a search for lower electronic states (6 atoms): 35 s on 8 vCPUs (AMD EPYC).", "optB88-vdW single point of a molecule in the DFT code, with a search for lower electronic states (6 atoms): 36 s on 8 vCPUs (AMD EPYC).", "RPBE single point of a molecule in the DFT code, with a search for lower electronic states (6 atoms): 35 s on 8 vCPUs (AMD EPYC).", "rev-vdW-DF2 single point, with a search for lower electronic states (68 atoms): 312 s on 16 vCPUs (AMD EPYC).", "optB88-vdW single point, with a search for lower electronic states (68 atoms): 267 s on 16 vCPUs (AMD EPYC).", "RPBE single point, with a search for lower electronic states (68 atoms): 223 s on 16 vCPUs (AMD EPYC).", "r²SCAN+rVV10 force constants by finite differences in the DFT code, 3 runs (74 atoms): 2,475 to 6,648 s each on 32 vCPUs (AMD EPYC, Intel Xeon).", "r²SCAN+rVV10 force constants by finite differences in the DFT code, 2 runs (68 atoms): 496 to 1,109 s each on 16 vCPUs (AMD EPYC, Intel Xeon).", "r²SCAN+rVV10 force constants by finite differences in the DFT code (6 atoms): 446 s on 8 vCPUs (AMD EPYC)."]}